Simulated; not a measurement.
{"formula": "Nb12CuAl3", "space_group": "Pmmm", "property": "optical response and colour of a metal", "method": {"name": "r²SCAN", "program": "dft", "known_error": "In our tests on 21 metals, its reflectance near 633 nm missed the measured one by 4 percentage points in the median, but by 19 to 28 in copper, TiN and AuAl₂, and in an earlier test by 38 in VN."}, "notes": ["The spectrum is that of independent particles, without local fields or spin–orbit coupling. The free electrons' damping isn't calculated, but taken as 0.1 eV. The transitions between bands are smeared by 0.1 eV, and their lifetimes, which would smooth peaks and dips, are left out.", "A reflectance is a flat surface's at normal incidence, and the colour is that of its mirror reflection in daylight. They and ε are means over polarisations. The film is free-standing and has that mean ε, and the sunlight is AM1.5G. The sphere is far smaller than the wavelength, and a value for a range is a mean over photon energy.", "The lowest plasmon is taken as the first energy at which ε₁ rises through zero with an ε₂ under 2, or under 5 if that zero is sharp. The strongest peak of energy loss can lie far higher. Over 8 eV ε₁ often grazes zero, so the plasmon can be many eV wide, and another zero could have counted. Its energy hasn't been tested against measurement."], "values": {"unscreened_plasma_energy_of_free_electrons_eV": 3.12, "least_unscreened_plasma_energy_over_polarisations_eV": 2.97, "polarisation_of_plasmon_and_onset": "none, as they are those of the mean ε", "lowest_plasmon_eV": 19.11, "interband_onset_eV": null, "reflectance_percent": {"450 nm": 57, "550 nm": 60, "633 nm": 63, "650 nm": 63}, "permittivity_at_633_nm": {"ε1": -6.0, "ε2": 28}, "interband_ε2": {"0.5 eV": 154, "0.75 eV": 71, "1 eV": 39, "1.25 eV": 33, "1.5 eV": 35, "2 eV": 27, "3 eV": 20, "5 eV": 11}, "plasmonic_quality_−ε1/ε2_at_633_nm": 0.22, "colour_CIELAB": {"L*": 82, "a*": 2, "b*": 3, "C*": 3}, "sunlight_absorbed_by_an_opaque_piece_percent": 35, "daylight_through_a_10_nm_film_percent": 18, "width_of_hyperbolic_range_eV": 0.0, "absorption_of_a_small_sphere_in_water_um2_per_um3": {"400 to 700 nm": 12, "700 to 1350 nm": 4.0}, "mean_interband_ε2_from_800_to_2500_nm": 57}, "structure": {"cell": {"a": 5.161, "b": 5.173, "c": 10.315}, "sites": [["Nb", "2m", 0, 0.2558, 0], ["Nb", "2n", 0, 0.2446, 0.5], ["Nb", "2s", 0.5, 0, 0.1207], ["Nb", "2s", 0.5, 0, 0.3713], ["Nb", "4x", 0.248, 0.5, 0.2466], ["Cu", "1f", 0.5, 0.5, 0], ["Al", "1h", 0.5, 0.5, 0.5], ["Al", "2q", 0, 0, 0.2509]], "relaxed_in": "r²SCAN", "starting_structure": "a calculated one from the Alexandria database"}, "ground_state": {"method": "r²SCAN", "program": "dft", "energy_above_hull_meV_per_atom": 49, "magnetic_order": "none"}, "notes_on_the_results": {"notes": ["The free electrons' plasma energy is 3.12 eV (3.2 along a, 3.2 along b and 3.0 along c). With the transitions between bands, the lowest plasmon lies at 19.11 eV, where the mean ε₁ rises through zero and ε₂, with the free electrons' part, is 0.48.", "The mean ε₂ of the transitions between bands is already over 1 at 0.3 eV, the lowest energy that is looked at, so no onset is given. A clear window, in which it stays under 1 just above the plasmon, is looked for only where the plasmon lies under 5 eV.", "The absorption of a small sphere of it in water has no strong, clear peak between 0.5 and 5 eV, but rises to 48 μm² per μm³ by 5 eV. The sphere's plasmon needs ε₁ near −3.5 and a small ε₂."]}, "run_times": {"this_property": ["r²SCAN single point with independent-particle optics (16 atoms, 216 k-points, 237 bands, k·p interpolation between the k-points): 4.5 min on 4 vCPUs (AMD EPYC)."]}}